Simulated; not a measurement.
{"formula": "CdC2O4", "space_group": "P2_1/c", "property": "Seebeck coefficient against doping and temperature", "of": {"carriers": "holes"}, "method": {"name": "Boltzmann equation at a constant relaxation time, on HSE06's bands with spin–orbit coupling, as our own script fitted them to its levels and r²SCAN's", "program": "The DFT code and BoltzTraP2 26.3.1", "known_error": "In our only tests with gaps over 1 eV in r²SCAN, on three oxides and TiCoSb, whose gaps reach 2.2 eV, it fell short of all 14 measured coefficients, typically by a third."}, "notes": ["BoltzTraP2 interpolated the bands from 308 k-points that symmetry leaves distinct, and misses further points near the edges by about 1 meV.", "Each mass is that of one parabolic band with as many holes and the same conductivity or Seebeck coefficient.", "The values without an axis are for grains of all orientations side by side. In so low a symmetry the axes are the conductivity's principal ones, which are found anew at each doping and temperature.", "While one sign of carrier conducts, the coefficient depends on how the relaxation time changes with energy, and not on its length. The second set of values has scattering in proportion to the density of states, which in doped crystals missed measurements by more, nearly always falling short, and sometimes had the wrong sign.", "Doping only moves the Fermi level in the static crystal's bands, which is crude at 10²¹ per cm³. Phonon drag and polarons are left out, and whether the crystal can be so doped or so heated isn't calculated.", "The remaining notes are on the crystal's structure and ground state.", "The gap in r²SCAN is typically 20 to 30% too narrow, by our tests."], "caution": "Some of these results are doubtful; see the notes after them.", "values": {"net_doping_per_cm3": [1e+18, 1e+19, 1e+20, 1e+21], "seebeck_coefficient_microvolt_per_K": {"300 K": [722, 524, 326, 136], "600 K": [789, 590, 392, 197], "900 K": [826, 628, 430, 233]}, "seebeck_coefficient_with_scattering_by_density_of_states_microvolt_per_K": {"300 K": [693, 495, 299, 119], "600 K": [763, 565, 367, 172], "900 K": [803, 605, 407, 210]}, "seebeck_coefficient_by_axis_microvolt_per_K": {"best conducting": {"300 K": [729, 530, 333, 142], "600 K": [792, 593, 395, 198], "900 K": [825, 627, 428, 230]}, "second": {"300 K": [706, 507, 310, 119], "600 K": [779, 581, 383, 191], "900 K": [829, 631, 433, 240]}, "third": {"300 K": [703, 505, 307, 116], "600 K": [779, 581, 383, 192], "900 K": [834, 636, 438, 246]}}, "conductivity_over_relaxation_time_1e18_per_ohm_m_s": {"300 K": [0.014, 0.14, 1.4, 13], "600 K": [0.012, 0.12, 1.2, 12], "900 K": [0.011, 0.11, 1.1, 10]}, "conductivity_over_relaxation_time_by_axis_1e18_per_ohm_m_s": {"best conducting": {"300 K": [0.032, 0.32, 3.2, 31], "600 K": [0.029, 0.29, 2.8, 27], "900 K": [0.025, 0.25, 2.5, 24]}, "second": {"300 K": [0.0059, 0.059, 0.58, 5.0], "600 K": [0.0045, 0.045, 0.45, 4.1], "900 K": [0.0038, 0.038, 0.38, 3.6]}, "third": {"300 K": [0.0054, 0.054, 0.54, 4.5], "600 K": [0.0041, 0.041, 0.4, 3.7], "900 K": [0.0035, 0.035, 0.35, 3.3]}}, "fermi_level_below_the_valence_band_top_eV": {"300 K": [-0.16, -0.1, -0.04, 0.04], "600 K": [-0.37, -0.25, -0.13, 0.01], "900 K": [-0.59, -0.42, -0.24, -0.04]}, "conductivity_mass_in_electron_masses": {"300 K": [2.0, 2.0, 2.0, 2.1], "600 K": [2.3, 2.3, 2.3, 2.4], "900 K": [2.6, 2.6, 2.7, 2.8]}, "seebeck_mass_in_electron_masses": {"300 K": [5.9, 5.9, 5.8, 5.3], "600 K": [4.9, 4.9, 4.9, 4.7], "900 K": [4.4, 4.4, 4.4, 4.2]}, "highest_power_factor_over_relaxation_time_1e10_W_per_m_K2_s": {"300 K": 26, "600 K": 45, "900 K": 55}, "doping_at_that_power_factor_per_cm3": {"300 K": 7e+20, "600 K": 1e+21, "900 K": 1e+21}, "seebeck_coefficient_at_that_power_factor_microvolt_per_K": {"300 K": 167, "600 K": 197, "900 K": 233}, "gap_of_these_bands_eV": 5.13}, "structure": {"cell": {"a": 5.829, "b": 5.295, "c": 6.356, "beta": 122.77}, "sites": [["Cd", "2a", 0, 0, 0], ["C", "4e", 0.4552, 0.1209, 0.5382], ["O", "4e", 0.2121, 0.1941, 0.3909], ["O", "4e", 0.3741, 0.7284, 0.7625]], "relaxed_in": "r²SCAN", "starting_structure": "a measured one from the Crystallography Open Database"}, "ground_state": {"method": "r²SCAN", "program": "dft", "energy_above_hull_meV_per_atom": 86, "magnetic_order": "none"}, "notes_on_the_results": {"notes": ["The bands are r²SCAN's, corrected by a fit to HSE06's own levels at 45 k-points. Near the edges the fit misses a point that is left out of it by about 3 meV, on average.", "The bands have a gap of 5.13 eV, against a gap of 3.83 eV in r²SCAN with spin–orbit coupling.", "Within 0.3 eV of their top, the valence bands have maxima at the zone-boundary point k = (0.5, 0.5, −0.5) (one valley, shared by 2 bands), at Γ (one valley, 0.12 eV lower), at a point near k = (0.5, 0.36, 0) (2 valleys, 0.20 eV lower) and at a point near k = (0, 0.21, 0.04) (2 valleys, 0.29 eV lower). Here k is in the reciprocal axes of the conventional cell. Valleys with a barrier of under 15 meV between them count as one.", "The highest power factor is sought among the dopings of 10¹⁷ to 10²¹ per cm³ that give the coefficient the carriers' own sign, and leave the Fermi level within 0.5 eV of the gap. At 600 and 900 K it is still rising at one of those limits."]}, "run_times": {"this_property": ["r²SCAN+SOC single point with band energies, 5 runs (14 atoms, 64 k-points): from 9 s (bands at 11 k-points) to 29 s (bands at 125 k-points) on 16 vCPUs, summing to 81 s.", "Gaussian-process model of a hybrid's correction to the bands, 3 runs: 1 to 2 s each on 4 vCPUs (Intel Xeon), summing to 5 s.", "HSE06+SOC single point with band energies, 2 runs (14 atoms, 24 k-points, light settings): 51 s (bands at 15 k-points) and 62 s (bands at 19 k-points) on 16 vCPUs (AMD EPYC).", "BoltzTraP2, band interpolation and Boltzmann transport (14 atoms, 7 bands, 308 irreducible k-points): 5 s on 4 vCPUs (Intel Xeon).", "BoltzTraP2, band interpolation and search for valleys (14 atoms, 7 bands, 308 irreducible k-points): 2 s on 4 vCPUs (Intel Xeon).", "Together these used 53 vCPU-minutes."]}}